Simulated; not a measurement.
{"formula": "TlNiMo2O8", "space_group": "P-3m1", "property": "electric field gradients and quadrupole couplings", "method": {"name": "r²SCAN+U (U = 2.4 eV on Ni and 2.7 eV on Mo)", "program": "our DFT code", "known_error": "In our tests on 74 crystals, none a known magnet or with a U, 83 quadrupole couplings lay typically 10% from the measured ones, but small ones can be far off, and in four salts with nearly degenerate d orbitals Fe's Mössbauer splittings were mostly 1.6 to 3 times too large."}, "notes": ["The gradients are for atoms at rest. Vzz is the tensor's principal value of largest size. A coupling is the size of eQVzz/h, for the isotope's tabulated quadrupole moment Q (Stone, IAEA, INDC(NDS)-0833, 2021). A site's number counts its element's sites in the structure's order.", "Spin–orbit coupling is left out, which can move the gradients at and beside Tl. In our tests it moved some heavy elements' by next to nothing, and Bi's in Bi₂Se₃ by over half.", "The gradient at Ni is less sure than the known error says. In our repeats of gradients over 0.3 × 10²¹ V/m² that passed our other checks, our DFT code's and VASP's sizes differed by over a quarter at 17 of 48 sites of Ni and 12 of 44 of Ir, against 4% of all others.", "We haven't compared a gradient at Tl with measurement, so the known error doesn't cover it.", "The remaining notes are on the crystal's structure and ground state.", "In our tests on oxides of divalent Mn or Ni, the gap in r²SCAN with a U was mostly too narrow, by up to 1.8 eV.", "r²SCAN+U can choose the wrong magnetic order, or give one to a crystal that really has none."], "caution": "The crystal's structure or ground state is in some doubt; see the notes after the results.", "structure": {"cell": {"a": 5.747, "c": 6.454}, "sites": [["Tl", "1a", 0, 0, 0], ["Ni", "1b", 0, 0, 0.5], ["Mo", "2d", "1/3", "2/3", 0.2256], ["O", "2d", "1/3", "2/3", 0.9592], ["O", "6i", 0.1617, 0.8383, 0.3074]], "relaxed_in": "r²SCAN+U (U = 2.4 eV on Ni and 2.7 eV on Mo)", "starting_structure": "a calculated one from the Open Quantum Materials Database"}, "values": {"sites": {"Tl": {"Vzz_1e21_V_per_m2": -21.0, "asymmetry": 0.18}, "Ni": {"Vzz_1e21_V_per_m2": 0.53, "asymmetry": 0.06, "isotope": "61Ni", "quadrupole_coupling_size_MHz": 2.07, "highest_NQR_line_MHz": 1.04}, "Mo": {"Vzz_1e21_V_per_m2": 6.85, "asymmetry": 0.03, "isotope": "95Mo", "quadrupole_coupling_size_MHz": 3.64, "highest_NQR_line_MHz": 1.09}, "O1": {"Vzz_1e21_V_per_m2": 0.92, "asymmetry": 0.26, "Vzz_axis": "towards a neighbouring Mo", "isotope": "17O", "quadrupole_coupling_size_MHz": 0.572, "highest_NQR_line_MHz": 0.169}, "O2": {"Vzz_1e21_V_per_m2": -4.17, "asymmetry": 0.33, "Vzz_axis": "at right angles to c", "isotope": "17O", "quadrupole_coupling_size_MHz": 2.58, "highest_NQR_line_MHz": 0.758}}}, "ground_state": {"method": "r²SCAN+U", "program": "our DFT code", "energy_above_hull_meV_per_atom": 94, "magnetic_order": "antiferromagnetic"}, "notes_on_the_results": {"notes": ["By Löwdin's projections, O1's p orbital along the axis of Vzz holds 1.52 electrons, and the two across it 1.60 each on average; O2's p orbital along the axis of Vzz holds 1.70 electrons, and the two across it 1.59 each on average. These counts move charge from anions to cations, so they compare only between sites with like neighbours, and to about 0.03 electron. In our tests an imbalance of under 0.2 electron followed the gradient poorly.", "The gradients are those of the magnetic state, whose order, uneven filling of the orbitals or slight distortion can give a site a gradient or an asymmetry that the structure's symmetry forbids. Where it makes a site's atoms differ, the largest is given. Vzz runs from −4.17 to −3.45 at O2. An NQR line leaves out the hyperfine field of that order, which would split it.", "The remaining notes are on the crystal's structure and ground state.", "In its magnetic order, a distortion strains the crystal by up to 0.3% and shifts atoms by up to 0.05 Å, which is averaged out in the structure that is given.", "The electrons with a U may settle in several states, and this is the lowest that a search found in this cell."]}, "run_times": {"this_property": ["Our DFT code, r²SCAN+U single point with electric field gradients (24 atoms, 400 k-points, spin-polarised): 4.1 min on 16 vCPUs (Intel Xeon).", "Our DFT code, r²SCAN+U single point (24 atoms, 400 k-points, spin-polarised): 4.5 min on 16 vCPUs (Intel Xeon).", "Together these used 2.3 vCPU-hours."]}}